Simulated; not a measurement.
{"material": "Pt(001) on AlN(11−20) (wurtzite structure)", "family": "metal films on covalent crystals", "design": {"metal": "Pt(001)", "substrate": "AlN(11-20)"}, "interface": "Pt(001) on AlN(11−20) (wurtzite structure)", "metal_structure": "fcc", "model": "A clean film on a clean face, at 0 K. It is strained to a common cell with at least six of its atoms to a layer, and never to a smaller one or a multiple of that, even where the two lattices match, so it usually meets the face at many different sites. The work of adhesion is the work to part them, or twice the metal's surface energy if that is less. The contact angle follows from it by the Young–Dupré equation.", "method": "r²SCAN+rVV10 with PAW at 450 eV, in the DFT code. The learned potential PET-MAD searched for the face's reconstruction and the film's placing, and DFT relaxed the lowest that it found, with the ceramic's lower half held and the film's outer layers rigid. There is no dipole correction. Each material's crystal and surface energy, and an insulator's band edges, were calculated once beforehand, and aren't among this design's timed runs.", "check_against_measurements": {"summary": "This method failed its check. The work of adhesion was compared with published wetting, mostly read at second hand. Nearly all is of liquid drops, whose works were divided by 0.78, the median ratio of the liquids' measured tensions to the calculated surface energies. On 27 pairs, changes were 0.65 J/m² off, where 0.45 was allowed and predicting none gives 0.61, and the values were 0.7 J/m² too high on average, perhaps because the measured faces were oxidised. Changes of metal on one crystal were 0.44 off, against 0.70, and changes of crystal 0.92, against 0.36. The angle was not scored, and the height and the barrier are unchecked. Only six of the listed crystals were compared, and no film of Sb, Bi or a compound.", "properties": {}}, "work_of_adhesion_J_per_m2": 2.84, "work_to_part_J_per_m2": 2.84, "work_to_part_before_sides_relax_J_per_m2": 3.61, "work_to_part_by_PET_MAD_J_per_m2": 2.19, "given_back_as_sides_relax_J_per_m2": {"film": 0.32, "ceramic": 0.45}, "contact_angle_degrees": 82, "metal_surface_energy_J_per_m2": 2.5, "ceramic_surface_energy_mean_of_both_faces_J_per_m2": 2.71, "first_layer_above_highest_ceramic_atom_angstrom": 2.05, "first_layer_to_nearest_ceramic_atom": {"Pt–Al": {"least_angstrom": 2.39, "mean_angstrom": 2.6, "film_atoms": 14, "film_atoms_near_the_least": 10, "near_means_within_angstrom": 0.35}, "Pt–N": {"least_angstrom": 2.09, "mean_angstrom": 2.56, "film_atoms": 14, "film_atoms_near_the_least": 8, "near_means_within_angstrom": 0.35}}, "in_the_top_angstrom_of_a_cell_of_the_bare_face": "2 N and 2 Al", "area_angstrom2": 106.9, "film_principal_strains": [0.0236, -0.0319], "angle_as_laid_between_film_shortest_in_plane_bond_and_face_shortest_repeat_degrees": 0.0, "k_mesh": [5, 2, 1], "electron_barrier_with_HSE06_edges_eV": 3.35, "ceramic_HSE06_gap_on_its_mesh_eV": 5.63, "barrier_range_over_the_middle_atoms_eV": 0.26, "barrier_definition": "The bulk's HSE06 conduction edge, lined up on the electrostatic potential at the slab's middle atoms, less the slab's r²SCAN+rVV10 Fermi level. The range is the span of those atoms' line-ups. That span is between single sites of a thin, relaxed slab, and isn't the mean's error. In 173 test designs the innermost atoms alone moved the mean by at most about 0.25 eV.", "bulk_HSE06_and_r2SCAN_edges_seconds_on_16_CPUs": 20, "structure_relaxed_by_PET_MAD": {"cell_angstrom": [[-5.374, 0.0, 0.0], [0.0, -19.891, 0.0], [0.0, 0.0, 26.832]], "elements": ["Al", "Al", "Al", "Al", "Al", "Al", "Al", "Al", "N", "N", "N", "N", "N", "N", "N", "N", "Al", "Al", "Al", "Al", "N", "N", "N", "N", "Al", "Al", "Al", "Al", "N", "N", "N", "N", "Al", "Al", "Al", "Al", "N", "N", "N", "N", "Al", "Al", "Al", "Al", "N", "N", "N", "N", "Al", "Al", "Al", "Al", "Al", "Al", "Al", "Al", "N", "N", "N", "N", "N", "N", "N", "N", "Al", "Al", "Al", "Al", "Al", "Al", "Al", "Al", "N", "N", "N", "N", "N", "N", "N", "N", "Al", "Al", "Al", "Al", "N", "N", "N", "N", "Al", "Al", "Al", "Al", "N", "N", "N", "N", "Pt", "Pt", "Pt", "Pt", "Pt", "Pt", "Pt", "Pt", "Pt", "Pt", "Pt", "Pt", "Pt", "Pt", "Pt", "Pt", "Pt", "Pt", "Pt", "Pt", "Pt", "Pt", "Pt", "Pt", "Pt", "Pt", "Pt", "Pt", "Pt", "Pt", "Pt", "Pt", "Pt", "Pt", "Pt", "Pt", "Pt", "Pt", "Pt", "Pt", "Pt", "Pt", "Pt", "Pt", "Pt", "Pt", "Pt", "Pt", "Pt", "Pt", "Pt", "Pt", "Pt", "Pt", "Pt", "Pt"], "positions_angstrom": [[-0.736, -15.002, 5.665], [-0.736, -10.03, 5.665], [-0.736, -5.057, 5.665], [-0.736, -0.084, 5.665], [-4.64, -12.517, 5.665], [-4.64, -7.544, 5.665], [-4.64, -2.571, 5.665], [-4.64, -17.489, 5.665], [-0.895, -11.794, 5.5], [-0.895, -6.821, 5.5], [-0.895, -1.849, 5.5], [-0.895, -16.766, 5.5], [-4.481, -14.28, 5.5], [-4.481, -9.308, 5.5], [-4.481, -4.335, 5.5], [-4.481, -19.253, 5.5], [-3.575, -14.901, 6.987], [-3.575, -9.928, 6.987], [-3.575, -4.956, 6.987], [-3.575, -19.874, 6.987], [-3.582, -11.826, 7.018], [-3.582, -6.853, 7.018], [-3.582, -1.881, 7.018], [-3.582, -16.799, 7.018], [-1.8, -12.414, 6.987], [-1.8, -7.442, 6.987], [-1.8, -2.469, 6.987], [-1.8, -17.387, 6.987], [-1.794, -14.312, 7.019], [-1.794, -9.339, 7.019], [-1.794, -4.367, 7.019], [-1.794, -19.285, 7.019], [-0.896, -14.914, 8.59], [-0.896, -9.942, 8.59], [-0.896, -4.969, 8.59], [-0.896, -19.887, 8.59], [-0.896, -11.84, 8.59], [-0.896, -6.867, 8.59], [-0.896, -1.894, 8.59], [-0.896, -16.812, 8.59], [-4.479, -12.428, 8.59], [-4.479, -7.456, 8.59], [-4.479, -2.483, 8.59], [-4.479, -17.401, 8.59], [-4.479, -14.326, 8.59], [-4.479, -9.353, 8.59], [-4.479, -4.38, 8.59], [-4.479, -19.298, 8.59], [-3.58, -14.898, 10.151], [-3.573, -9.95, 10.133], [-3.575, -4.979, 10.122], [-3.58, -19.891, 10.136], [-1.788, -12.416, 10.154], [-1.801, -7.471, 10.115], [-1.801, -2.486, 10.127], [-1.794, -17.398, 10.143], [-3.586, -11.842, 10.15], [-3.58, -6.863, 10.13], [-3.591, -1.901, 10.145], [-3.589, -16.812, 10.151], [-1.782, -14.321, 10.154], [-1.784, -9.357, 10.149], [-1.795, -4.373, 10.127], [-1.784, -19.309, 10.152], [-0.868, -14.899, 11.717], [-0.853, -9.905, 11.722], [-0.877, -4.994, 11.648], [-0.873, -19.938, 11.698], [-4.497, -12.381, 11.733], [-4.511, -7.473, 11.659], [-4.502, -2.535, 11.681], [-4.503, -17.422, 11.7], [-0.896, -11.786, 11.713], [-0.889, -6.848, 11.629], [-0.9, -1.941, 11.704], [-0.891, -16.798, 11.704], [-4.476, -14.279, 11.715], [-4.46, -9.33, 11.668], [-4.482, -4.412, 11.684], [-4.482, -19.319, 11.702], [-3.549, -14.888, 13.223], [-3.514, -9.774, 13.223], [-3.61, -5.031, 13.209], [-3.555, -0.076, 13.196], [-3.559, -11.654, 13.183], [-3.635, -6.93, 13.209], [-3.56, -1.952, 13.166], [-3.555, -16.753, 13.15], [-1.829, -12.334, 13.239], [-1.813, -7.305, 13.161], [-1.814, -2.607, 13.2], [-1.819, -17.43, 13.203], [-1.819, -14.203, 13.164], [-1.74, -9.195, 13.21], [-1.821, -4.498, 13.173], [-1.814, -19.298, 13.163], [-6.648, -34.016, 15.191], [-6.728, -31.147, 15.434], [-6.628, -28.383, 15.206], [-6.72, -25.26, 15.093], [-6.712, -22.411, 15.549], [-6.665, -19.659, 15.161], [-6.715, -36.721, 15.49], [-9.379, -33.944, 15.475], [-9.459, -31.238, 15.207], [-9.381, -27.983, 15.061], [-9.452, -25.176, 15.55], [-9.436, -22.398, 15.138], [-9.391, -19.61, 15.522], [-9.444, -36.782, 15.175], [-8.059, -35.26, 17.4], [-8.06, -32.409, 17.398], [-7.997, -29.525, 17.335], [-8.125, -26.733, 17.347], [-8.046, -23.865, 17.404], [-8.079, -21.014, 17.409], [-8.041, -18.188, 17.401], [-5.374, -35.236, 17.389], [-5.376, -32.407, 17.386], [-5.258, -29.552, 17.262], [-5.49, -26.762, 17.244], [-5.358, -23.817, 17.407], [-5.399, -20.959, 17.391], [-5.35, -18.15, 17.39], [-6.712, -33.794, 19.369], [-6.712, -30.953, 19.369], [-6.712, -28.111, 19.369], [-6.712, -25.27, 19.369], [-6.712, -22.428, 19.369], [-6.712, -19.587, 19.369], [-6.712, -36.636, 19.369], [-9.4, -33.794, 19.369], [-9.4, -30.953, 19.369], [-9.4, -28.111, 19.369], [-9.4, -25.27, 19.369], [-9.4, -22.428, 19.369], [-9.4, -19.587, 19.369], [-9.4, -36.636, 19.369], [-8.056, -35.215, 21.332], [-8.056, -32.374, 21.332], [-8.056, -29.532, 21.332], [-8.056, -26.691, 21.332], [-8.056, -23.849, 21.332], [-8.056, -21.008, 21.332], [-8.056, -18.166, 21.332], [-5.369, -35.215, 21.332], [-5.369, -32.374, 21.332], [-5.369, -29.532, 21.332], [-5.369, -26.691, 21.332], [-5.369, -23.849, 21.332], [-5.369, -21.008, 21.332], [-5.369, -18.166, 21.332]]}, "structure_relaxed_by_DFT": {"cell_angstrom": [[-5.374, 0.0, 0.0], [0.0, -19.891, 0.0], [0.0, 0.0, 26.832]], "elements": ["Al", "Al", "Al", "Al", "Al", "Al", "Al", "Al", "N", "N", "N", "N", "N", "N", "N", "N", "Al", "Al", "Al", "Al", "N", "N", "N", "N", "Al", "Al", "Al", "Al", "N", "N", "N", "N", "Al", "Al", "Al", "Al", "N", "N", "N", "N", "Al", "Al", "Al", "Al", "N", "N", "N", "N", "Al", "Al", "Al", "Al", "Al", "Al", "Al", "Al", "N", "N", "N", "N", "N", "N", "N", "N", "Al", "Al", "Al", "Al", "Al", "Al", "Al", "Al", "N", "N", "N", "N", "N", "N", "N", "N", "Al", "Al", "Al", "Al", "N", "N", "N", "N", "Al", "Al", "Al", "Al", "N", "N", "N", "N", "Pt", "Pt", "Pt", "Pt", "Pt", "Pt", "Pt", "Pt", "Pt", "Pt", "Pt", "Pt", "Pt", "Pt", "Pt", "Pt", "Pt", "Pt", "Pt", "Pt", "Pt", "Pt", "Pt", "Pt", "Pt", "Pt", "Pt", "Pt", "Pt", "Pt", "Pt", "Pt", "Pt", "Pt", "Pt", "Pt", "Pt", "Pt", "Pt", "Pt", "Pt", "Pt", "Pt", "Pt", "Pt", "Pt", "Pt", "Pt", "Pt", "Pt", "Pt", "Pt", "Pt", "Pt", "Pt", "Pt"], "positions_angstrom": [[-0.736, -15.002, 5.665], [-0.736, -10.03, 5.665], [-0.736, -5.057, 5.665], [-0.736, -0.084, 5.665], [-4.64, -12.517, 5.665], [-4.64, -7.544, 5.665], [-4.64, -2.571, 5.665], [-4.64, -17.489, 5.665], [-0.895, -11.794, 5.5], [-0.895, -6.821, 5.5], [-0.895, -1.849, 5.5], [-0.895, -16.766, 5.5], [-4.481, -14.28, 5.5], [-4.481, -9.308, 5.5], [-4.481, -4.335, 5.5], [-4.481, -19.253, 5.5], [-3.575, -14.901, 6.987], [-3.575, -9.928, 6.987], [-3.575, -4.956, 6.987], [-3.575, -19.874, 6.987], [-3.582, -11.826, 7.018], [-3.582, -6.853, 7.018], [-3.582, -1.881, 7.018], [-3.582, -16.799, 7.018], [-1.8, -12.414, 6.987], [-1.8, -7.442, 6.987], [-1.8, -2.469, 6.987], [-1.8, -17.387, 6.987], [-1.794, -14.312, 7.019], [-1.794, -9.339, 7.019], [-1.794, -4.367, 7.019], [-1.794, -19.285, 7.019], [-0.896, -14.914, 8.59], [-0.896, -9.942, 8.59], [-0.896, -4.969, 8.59], [-0.896, -19.887, 8.59], [-0.896, -11.84, 8.59], [-0.896, -6.867, 8.59], [-0.896, -1.894, 8.59], [-0.896, -16.812, 8.59], [-4.479, -12.428, 8.59], [-4.479, -7.456, 8.59], [-4.479, -2.483, 8.59], [-4.479, -17.401, 8.59], [-4.479, -14.326, 8.59], [-4.479, -9.353, 8.59], [-4.479, -4.38, 8.59], [-4.479, -19.298, 8.59], [-3.58, -14.9, 10.149], [-3.575, -9.947, 10.129], [-3.577, -4.978, 10.12], [-3.579, -19.89, 10.134], [-1.788, -12.415, 10.151], [-1.803, -7.469, 10.113], [-1.802, -2.485, 10.123], [-1.794, -17.397, 10.142], [-3.584, -11.84, 10.146], [-3.58, -6.86, 10.128], [-3.59, -1.898, 10.14], [-3.59, -16.812, 10.151], [-1.782, -14.32, 10.152], [-1.788, -9.354, 10.14], [-1.8, -4.369, 10.119], [-1.784, -19.308, 10.15], [-0.867, -14.899, 11.714], [-0.859, -9.897, 11.71], [-0.882, -4.989, 11.635], [-0.872, -19.939, 11.694], [-4.497, -12.38, 11.723], [-4.515, -7.463, 11.658], [-4.502, -2.534, 11.673], [-4.505, -17.423, 11.702], [-0.892, -11.778, 11.702], [-0.891, -6.838, 11.62], [-0.899, -1.94, 11.697], [-0.893, -16.796, 11.701], [-4.477, -14.276, 11.708], [-4.47, -9.318, 11.653], [-4.488, -4.407, 11.676], [-4.481, -19.318, 11.698], [-3.548, -14.881, 13.215], [-3.524, -9.761, 13.205], [-3.626, -5.024, 13.208], [-3.552, -0.086, 13.188], [-3.548, -11.631, 13.149], [-3.643, -6.916, 13.204], [-3.55, -1.953, 13.142], [-3.552, -16.74, 13.138], [-1.82, -12.321, 13.232], [-1.818, -7.273, 13.16], [-1.812, -2.614, 13.19], [-1.821, -17.434, 13.198], [-1.82, -14.182, 13.144], [-1.764, -9.15, 13.155], [-1.838, -4.497, 13.145], [-1.819, -19.295, 13.142], [-6.685, -34.038, 15.176], [-6.713, -31.15, 15.434], [-6.648, -28.447, 15.158], [-6.713, -25.244, 15.063], [-6.691, -22.408, 15.526], [-6.706, -19.662, 15.152], [-6.698, -36.715, 15.476], [-9.409, -33.941, 15.459], [-9.438, -31.274, 15.171], [-9.407, -28.007, 15.06], [-9.439, -25.2, 15.539], [-9.414, -22.398, 15.122], [-9.428, -19.609, 15.498], [-9.422, -36.795, 15.165], [-8.062, -35.267, 17.361], [-8.06, -32.423, 17.362], [-8.026, -29.541, 17.295], [-8.102, -26.749, 17.31], [-8.045, -23.859, 17.362], [-8.073, -21.014, 17.363], [-8.051, -18.194, 17.36], [-5.38, -35.24, 17.354], [-5.365, -32.4, 17.353], [-5.278, -29.524, 17.226], [-5.483, -26.758, 17.212], [-5.362, -23.838, 17.363], [-5.388, -20.98, 17.36], [-5.359, -18.16, 17.355], [-6.716, -33.798, 19.303], [-6.716, -30.956, 19.303], [-6.716, -28.115, 19.303], [-6.716, -25.273, 19.303], [-6.716, -22.432, 19.303], [-6.716, -19.59, 19.303], [-6.716, -36.639, 19.303], [-9.403, -33.798, 19.303], [-9.403, -30.956, 19.303], [-9.403, -28.115, 19.303], [-9.403, -25.273, 19.303], [-9.403, -22.432, 19.303], [-9.403, -19.59, 19.303], [-9.403, -36.639, 19.303], [-8.059, -35.219, 21.266], [-8.059, -32.377, 21.266], [-8.059, -29.536, 21.266], [-8.059, -26.694, 21.266], [-8.059, -23.853, 21.266], [-8.059, -21.011, 21.266], [-8.059, -18.17, 21.266], [-5.372, -35.219, 21.266], [-5.372, -32.377, 21.266], [-5.372, -29.536, 21.266], [-5.372, -26.694, 21.266], [-5.372, -23.853, 21.266], [-5.372, -21.011, 21.266], [-5.372, -18.17, 21.266]]}, "run_times": ["search of a film's placings with PET-MAD (152 atoms): 114 s on 16 vCPUs (AMD EPYC).", "r²SCAN+rVV10 relaxation of a slab, 5 runs (56 to 152 atoms): 68 to 1,289 s each on 16 vCPUs (AMD EPYC, Intel Xeon).", "r²SCAN+rVV10 levels of a slab (152 atoms): 224 s on 16 vCPUs (Intel Xeon)."]}